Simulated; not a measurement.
{"formula": "Rh", "space_group": "Fm-3m", "property": "surface energy and work function", "of": {"face": "(1 0 0)", "termination": "Rh, with Rh at 1.90 Å beneath it as cut"}, "method": {"name": "r²SCAN on a slab", "program": "dft", "known_error": "In our r²SCAN tests, work functions were 0.2 eV too low on average and up to 0.7 (37 faces of 16 crystals), and five elements' mean surface energies within 21% of measurement; compounds' are untested."}, "notes": ["The surface stress is rough: in our test on one face of a metal, it went from 0.8 to 1.9 N/m with the mesh and the thickness.", "The cut breaks 55.4 Rh–Rh (2.69 Å) bonds per nm², for the two new faces together.", "The slab is bare and stoichiometric. A learned potential (PET-OMat) chose its cut and starting positions, from which r²SCAN relaxed it. A reconstruction may have been missed, and no other thickness was tried."], "caution": "The crystal's structure or ground state is in some doubt; see the notes after the results.", "structure": {"cell": {"a": 3.8}, "sites": [["Rh", "4a", 0, 0, 0]], "relaxed_in": "r²SCAN", "starting_structure": "a measured one from the Crystallography Open Database", "slab": {"atoms": 8, "thickness_A": 15.2, "surface_cell": {"a": 2.69, "b": 2.69, "gamma": 90.0}}}, "values": {"surface_energy_J_per_m2": 2.67, "work_function_eV": 5.1, "tensile_surface_stress_averaged_over_directions_N_per_m": 2.7, "outer_atoms_move_out_from_slab_middle_A": {"Rh": -0.07}}, "measured": ["The measured work function is 5.3 eV, on the (100) face, on a single crystal (quoted by Tran et al., arXiv:1902.07811, 2019).", "The measured work function is 4.86 ± 0.21 eV, on the (110) face (quoted by Patra et al., arXiv:1702.08515, 2017).", "The measured work function is 5.46 eV, on the (111) face (quoted by Patra et al., arXiv:1702.08515, 2017).", "A measured value depends on the face, and on how clean and flat the surface was.", "Measured: work function 5.11 eV ((100) face).", "Measured: work function 5.3 eV (single crystal, (100) face, recommended from several methods)."], "ground_state": {"method": "r²SCAN", "program": "dft", "energy_above_hull_meV_per_atom": 0, "magnetic_order": "none"}, "notes_on_the_results": {"notes": ["The remaining notes are on the crystal's structure and ground state.", "Learned potentials relaxed some other structures of this formula and put them higher, and DFT didn't calculate them, so one may still be lower."]}, "run_times": {"this_property": ["The learned potential PET-OMat, first guess at the structure, which DFT may not use (1 atom): 10 s on 4 vCPUs (AMD EPYC).", "The learned potential PET-OMat, screening and relaxations of candidate slabs, 3 runs (at most 112 atoms): from 11 s (1 face) to 32 s (7 faces) on 16 vCPUs (AMD EPYC), summing to 56 s.", "r²SCAN relaxation in a fixed cell, 2 runs (196 k-points, cell with vacuum, 3 steps): 14 s (7 atoms) and 25 s (8 atoms) on 4 vCPUs (AMD EPYC).", "r²SCAN relaxation in a fixed cell, 2 runs (cell with vacuum, 3 steps): 38 s (12 atoms, 140 k-points) and 2.5 min (24 atoms, 70 k-points) on 16 vCPUs (Intel Xeon).", "r²SCAN single point, 5 runs: from 5 s (7 atoms, 441 k-points, cell with vacuum) to 17 s (1 atom, 15,435 k-points) on 4 vCPUs, summing to 52 s.", "r²SCAN single point, 3 runs: from 15 s (12 atoms, 315 k-points, cell with vacuum) to 52 s (24 atoms, 168 k-points, cell with vacuum) on 16 vCPUs, summing to 97 s.", "Together these used 97 vCPU-minutes.", "These runs were for 4 cuts of its faces together."]}}